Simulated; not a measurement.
{"formula": "Ni9O10", "space_group": "P-1", "property": "effective masses", "method": {"name": "r²SCAN+U without spin–orbit coupling or phonons, as the bare bands' conductivity masses, averaged over each edge's carriers at 300 K", "program": "The DFT code and BoltzTraP2 26.3.1", "known_error": "We have no test on magnets, whose masses depend strongly on the functional and the U."}, "notes": ["A carrier's mass is the harmonic mean over directions.", "The distance to the next band is the least at one k-point, among the states within 0.1 eV of the edge.", "The moments are held in their order, which a real crystal may have lost at 300 K. Another order, even of nearly the same energy, can halve or double a heavy mass.", "Values are capped at 50 mₑ. A heavier mass is only rough, and the interpolation's noise can make it far too light.", "These masses can depend strongly on the U, and with the same U two codes differed by a quarter in one of our tests. Real carriers in such a crystal may hop as small polarons, which are left out.", "The remaining notes are on the crystal's structure and ground state.", "In our tests on oxides of divalent Mn or Ni, the gap in r²SCAN with a U was mostly too narrow, by up to 1.8 eV.", "r²SCAN+U can choose the wrong magnetic order, or give one to a crystal that really has none."], "caution": "Some of these results are doubtful; see the notes after them.", "values": {"electron_mass_mₑ": 2.9, "electron_masses_by_direction_mₑ": {"at 18° from the normal to the ac plane": 1.2, "at 8° from a": 5.4, "normal to the ab plane": "over 50"}, "electron_density_of_states_mass_mₑ": 3.8, "effective_density_of_conduction_states_at_300_K_per_cm3": 1.9e+20, "distance_to_the_next_conduction_band_of_its_spin_eV": 0.15, "hole_mass_mₑ": 2.1, "hole_masses_by_direction_mₑ": {"at 14° from c": 1.0, "at 24° from b": 3.3, "at 24° from the normal to the bc plane": 7.0}, "hole_density_of_states_mass_mₑ": 2.5, "effective_density_of_valence_states_at_300_K_per_cm3": 1e+20, "distance_to_the_next_valence_band_of_its_spin_eV": 0.12}, "structure": {"cell": {"a": 5.072, "b": 5.848, "c": 6.625, "alpha": 102.81, "beta": 98.16, "gamma": 106.9}, "sites": [["Ni", "1a", 0, 0, 0], ["Ni", "2i", 0.1989, 0.8934, 0.392], ["Ni", "2i", 0.2031, 0.4035, 0.3935], ["Ni", "2i", 0.39, 0.7949, 0.7991], ["Ni", "2i", 0.4024, 0.3036, 0.8047], ["O", "2i", 0.1105, 0.9421, 0.7017], ["O", "2i", 0.1192, 0.4616, 0.6889], ["O", "2i", 0.3277, 0.8868, 0.1137], ["O", "2i", 0.3316, 0.3349, 0.1085], ["O", "2i", 0.4974, 0.2462, 0.5053]], "relaxed_in": "r²SCAN+U (U = 2.4 eV on Ni)", "starting_structure": "a calculated one from the Materials Project"}, "ground_state": {"method": "r²SCAN+U", "program": "dft", "energy_above_hull_meV_per_atom": 42, "magnetic_order": "antiferromagnetic"}, "notes_on_the_results": {"notes": ["Electrons: 1.19 mₑ at 18° from the normal to the ac plane, 5.38 at 8° from a and 140 normal to the ab plane, with a harmonic mean of 2.90. Their density-of-states mass, with all bands and valleys, is 3.82 mₑ. At the edge's own wavevector, the next band of its spin lies 0.22 eV higher. Among the states within 0.1 eV of the edge, that vertical distance falls to about 0.15 eV.", "The gap of these bands, 0.57 eV, is well under HSE06's, 1.84, but HSE06 can overstate the gaps of such compounds, so either may be the nearer.", "The real crystal may be a metal, without these band edges.", "The magnetic cell is twice as large as the crystal's primitive cell. That folds the bands, so the next band can be the same one, brought from another wavevector."]}, "run_times": {"this_property": ["r²SCAN+U single point with band energies, 9 runs (38 atoms, 144 k-points, spin-polarised): from 2.0 min to 3.6 min (both of those: bands at 160 k-points) on 16 vCPUs (AMD EPYC), summing to 23 min.", "BoltzTraP2, band interpolation and Boltzmann transport (38 atoms, 14 bands, 614 irreducible k-points): 13 s on 4 vCPUs (AMD EPYC).", "Together these used 6.1 vCPU-hours."]}}